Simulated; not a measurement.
{"formula": "AgMn4O8", "space_group": "C2/m", "property": "plasma frequency and Fermi velocity", "method": {"name": "r²SCAN+U (U = 1.7 eV on Mn)", "program": "The DFT code and BoltzTraP2 26.3.1", "known_error": "In our tests on 28 metals, its plasma frequencies missed the measured ones by 13% in the median and were mostly too high, most of all in the magnets Fe and FeSn, at 1.7 and 2.6 times the measured."}, "notes": ["BoltzTraP2 interpolated the bands from 913 irreducible k-points. The sums over the Fermi surface are at 300 K, without spin–orbit coupling. The plasma frequency is Drude's, unscreened. All electrons are taken to have one mean free path λ, which isn't calculated. Correlations that make electrons heavier are left out.", "These figures depend on the U, and this method can leave a real Mott insulator metallic.", "These are the figures of the magnetic order that is given, and can change much with that order.", "The remaining notes are on the crystal's structure and ground state.", "The crystal lies 78 meV per atom above another structure of this formula, one from OQMD in space group I4/m.", "r²SCAN+U can choose the wrong magnetic order, or give one to a crystal that really has none."], "caution": "The crystal's structure or ground state is in some doubt; see the notes after the results.", "values": {"plasma_frequency_eV": 1.49, "rms_fermi_velocity_1e5_m_per_s": 2.38, "resistivity_times_mean_free_path_1e-16_ohm_m2": 54.1, "lowest_plasma_frequency_eV": 0.98, "highest_plasma_frequency_eV": 2.17, "resistivity_times_mean_free_path_along_best_axis_1e-16_ohm_m2": 27.6, "resistivity_times_mean_free_path_along_worst_axis_1e-16_ohm_m2": 110, "spin_polarisation_of_current_percent": 100}, "structure": {"cell": {"a": 10.252, "b": 5.725, "c": 7.646, "beta": 131.88}, "sites": [["Ag", "2a", 0, 0, 0], ["Mn", "4h", 0, 0.249, 0.5], ["Mn", "4i", 0.2563, 0, 0.5155], ["O", "4i", 0.1681, 0, 0.6669], ["O", "4i", 0.332, 0, 0.3428], ["O", "8j", 0.0875, 0.242, 0.3201]], "relaxed_in": "r²SCAN+U (U = 1.7 eV on Mn)", "starting_structure": "a calculated one from the Alexandria database"}, "ground_state": {"method": "r²SCAN+U", "program": "dft", "energy_above_hull_meV_per_atom": 78, "magnetic_order": "ferromagnetic"}, "notes_on_the_results": {"notes": ["The plasma frequency is 2.17 eV at 7° from [10−1], 1.00 at 15° from [101] and 0.98 along b, with a root mean square of 1.49.", "The resistivity times λ is 27.6 × 10⁻¹⁶ Ω m² at 5° from [10−1], 98.9 along b and 110 at 17° from [101], with a harmonic mean of 54.1.", "The mean plasma frequency is 1.49 eV for the majority spin and 0.00 eV for the minority spin, which add in squares. In these sums the two spins have 0.19 and 0.00 states per eV and atom. With one relaxation time, the current's spin polarisation is 100%, in favour of the majority spin.", "The remaining notes are on the crystal's structure and ground state.", "The crystal comes out as a metal with its U, which suits insulators: a U favours moments, and an order of charges or orbitals that would open a gap can be missed."]}, "run_times": {"this_property": ["r²SCAN+U single point with band energies, 6 runs (13 atoms, 600 k-points, spin-polarised): from 38 s (bands at 129 k-points) to 94 s (bands at 320 k-points) on 16 vCPUs (Intel Xeon), summing to 6.3 min.", "BoltzTraP2, band interpolation and Boltzmann transport, 3 runs (13 atoms, 2 bands): from 2 s (129 irreducible k-points) to 4 s (913 irreducible k-points) on 4 vCPUs (AMD EPYC), summing to 9 s.", "Together these used 1.7 vCPU-hours."]}}